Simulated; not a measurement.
{"formula": "Fe7Ir", "space_group": "P4/mmm", "property": "electric field gradients and quadrupole couplings", "method": {"name": "r²SCAN", "program": "dft", "known_error": "In our tests on 74 crystals, none a known magnet or with a U, 83 quadrupole couplings lay typically 10% from the measured ones, but small ones can be far off, and in four salts with nearly degenerate d orbitals Fe's Mössbauer splittings were mostly 1.6 to 3 times too large."}, "notes": ["Spin–orbit coupling is left out, which can move the gradients at and beside Ir. In our tests it moved some heavy elements' by next to nothing, and Bi's in Bi₂Se₃ by over half.", "The gradients are those of the magnetic state, whose order, uneven filling of the orbitals or slight distortion can give a site a gradient or an asymmetry that the structure's symmetry forbids.", "The remaining notes are on the crystal's structure and ground state.", "The magnetic orders were compared without spin–orbit coupling, which is strong on Ir, and can change which is lowest.", "r²SCAN can give a metal moments that are too large, or that the real one lacks, and can choose the wrong order."], "caution": "Some of these results are doubtful; see the notes after them.", "structure": {"cell": {"a": 4.107, "c": 5.793}, "sites": [["Fe", "1a", 0, 0, 0], ["Fe", "1b", 0, 0, 0.5], ["Fe", "1c", 0.5, 0.5, 0], ["Fe", "4i", 0, 0.5, 0.2444], ["Ir", "1d", 0.5, 0.5, 0.5]], "relaxed_in": "r²SCAN", "starting_structure": "a calculated one from the Open Quantum Materials Database"}, "values": {"sites": null}, "ground_state": {"method": "r²SCAN", "program": "dft", "energy_above_hull_meV_per_atom": 0, "magnetic_order": "ferromagnetic"}, "notes_on_the_results": {"notes": ["The gradients are for atoms at rest. Vzz is the tensor's principal value of largest size, in 10²¹ V/m², and η its asymmetry. C_Q is the size of eQVzz/h, for ¹⁹¹Ir, which has spin 3/2 and Q = +816 mb (Stone, IAEA, INDC(NDS)-0833, 2021). A site's number counts its element's sites in the structure's order. None is given as a value, since a gradient at Ir didn't settle.", "The gradient at Ir didn't settle, since its Vzz of about +0.20 changes by 0.13 on a coarser mesh of k-points.", "Vzz at other sites: Fe1 +0.09, Fe2 −0.78, Fe3 +0.84, Fe4 −0.11.", "At another element's site that isn't called unsure, a coarser mesh of k-points may change the gradient by up to a quarter, or by 0.04 × 10²¹ V/m² where it is small."]}, "run_times": {"this_property": ["r²SCAN single point with electric field gradients, 2 runs (8 atoms, spin-polarised, 800 eV cutoff): 54 s (1,936 k-points) and 77 s (3,920 k-points) on 16 vCPUs (AMD EPYC)."]}}